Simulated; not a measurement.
{"formula": "Pd7SnBi2P2", "space_group": "I4/mmm", "property": "optical response and colour of a metal", "method": {"name": "r²SCAN", "program": "dft", "known_error": "In our tests on 21 metals, its reflectance near 633 nm missed the measured one by 4 percentage points in the median, but by 19 to 28 in copper, TiN and AuAl₂, and in an earlier test by 38 in VN."}, "notes": ["The spectrum is that of independent particles, without local fields or spin–orbit coupling. The free electrons' damping isn't calculated, but taken as 0.1 eV. The transitions between bands are smeared by 0.1 eV, and their lifetimes, which would smooth peaks and dips, are left out.", "A reflectance is a flat surface's at normal incidence, and the colour is that of its mirror reflection in daylight. They and ε are means over polarisations. The film is free-standing and has that mean ε, and the sunlight is AM1.5G. The sphere is far smaller than the wavelength, and a value for a range is a mean over photon energy.", "The lowest plasmon is taken as the first energy at which ε₁ rises through zero with an ε₂ under 2, or under 5 if that zero is sharp. The strongest peak of energy loss can lie far higher. Over 8 eV ε₁ often grazes zero, so the plasmon can be many eV wide, and another zero could have counted. Its energy hasn't been tested against measurement."], "values": {"unscreened_plasma_energy_of_free_electrons_eV": 4.49, "least_unscreened_plasma_energy_over_polarisations_eV": 2.05, "polarisation_of_plasmon_and_onset": "across c", "lowest_plasmon_eV": 14.17, "interband_onset_eV": null, "reflectance_percent": {"450 nm": 63, "550 nm": 68, "633 nm": 69, "650 nm": 69}, "permittivity_at_633_nm": {"ε1": -14, "ε2": 25}, "interband_ε2": {"0.5 eV": 60, "0.75 eV": 39, "1 eV": 37, "1.25 eV": 50, "1.5 eV": 39, "2 eV": 24, "3 eV": 9.5, "5 eV": 5.2}, "plasmonic_quality_−ε1/ε2_at_633_nm": 0.56, "colour_CIELAB": {"L*": 86, "a*": 0, "b*": 4, "C*": 4}, "sunlight_absorbed_by_an_opaque_piece_percent": 32, "daylight_through_a_10_nm_film_percent": 21, "width_of_hyperbolic_range_eV": 0.0, "absorption_of_a_small_sphere_in_water_um2_per_um3": {"400 to 700 nm": 16, "700 to 1350 nm": 3.3}, "mean_interband_ε2_from_800_to_2500_nm": 44}, "structure": {"cell": {"a": 3.942, "c": 29.552}, "sites": [["Pd", "2a", 0, 0, 0], ["Pd", "4e", 0, 0, 0.1925], ["Pd", "8g", 0, 0.5, 0.0714], ["Sn", "2b", 0, 0, 0.5], ["Bi", "4e", 0, 0, 0.2886], ["P", "4e", 0, 0, 0.1146]], "relaxed_in": "r²SCAN", "starting_structure": "a calculated one from the Alexandria database"}, "ground_state": {"method": "r²SCAN", "program": "dft", "energy_above_hull_meV_per_atom": 49, "magnetic_order": "none"}, "notes_on_the_results": {"notes": ["The free electrons' plasma energy is 4.49 eV (5.3 across c and 2.1 along c). The plasmon is given for light polarised across c, where the crystal conducts best. That polarisation's ε₁ first rises through zero at 1.05 eV, but with an ε₂ of 41 that is too damped to count as a plasmon. The lowest zero that is sharp, or has little loss, is the plasmon at 14.17 eV.", "Up to 8 eV, the mean ε₂ of the transitions between bands has a local peak of 50 at 1.3 eV. For light polarised across c, the ε₂ of the transitions between bands is already over 1 at 0.3 eV, the lowest energy that is looked at, so no onset is given. A clear window, in which it stays under 1 just above the plasmon, is looked for only where the plasmon lies under 5 eV.", "The absorption of a small sphere of it in water has no strong, clear peak between 0.5 and 5 eV, but rises to 86 μm² per μm³ by 5 eV. The sphere's plasmon needs ε₁ near −3.5 and a small ε₂.", "From 5.25 eV to 6.02 eV, ε₁ is negative for one polarisation and positive for another, and that is the widest of several such stretches. But to count as hyperbolic it has to be larger in size than ε₂ in both, and no such range is 0.05 eV wide. Within that stretch it comes nearest at 5.52 eV, where ε is −1.4 + 4.2i across c and 0.77 + 5.7i along c."]}, "run_times": {"this_property": ["r²SCAN single point with independent-particle optics (12 atoms, 256 k-points, 128-point k-mesh for the optics, 196 bands, k·p interpolation between the k-points): 2.4 min on 4 vCPUs (Intel Xeon)."]}}